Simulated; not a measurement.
{"formula": "AcSbS3", "space_group": "P2_1/m", "property": "effective masses", "method": {"name": "r²SCAN+rVV10 without spin–orbit coupling or phonons, as the bare bands' conductivity masses, averaged over each edge's carriers at 300 K", "program": "The DFT code and BoltzTraP2 26.3.1", "known_error": "In our tests against HSE06 with spin–orbit coupling, r²SCAN's mean masses were 8% off for the electrons of 12 semiconductors and 13% off for the holes of nine, which were mostly too light."}, "notes": ["A carrier's mass is the harmonic mean over directions.", "The distance to the next band is the least at one k-point, among the states within 0.1 eV of the edge.", "Coordinates of k are in the reciprocal axes of the conventional cell.", "The remaining notes are on the crystal's structure and ground state.", "The gap in r²SCAN+rVV10 is typically 20 to 30% too narrow, by our tests."], "values": {"electron_mass_mₑ": 0.4, "electron_masses_by_direction_mₑ": {"at 9° from a": 0.2, "along b": 0.53, "at 9° from the normal to the ab plane": 1.6}, "electron_density_of_states_mass_mₑ": 0.55, "effective_density_of_conduction_states_at_300_K_per_cm3": 1e+19, "conduction_bottom_at": "zone-boundary point k = (0.5, 0, 0)", "distance_to_the_next_conduction_band_eV": 0.34, "hole_mass_mₑ": 0.91, "hole_masses_by_direction_mₑ": {"along a": 0.45, "normal to the ab plane": 1.7, "along b": 2.2}, "hole_density_of_states_mass_mₑ": 1.9, "effective_density_of_valence_states_at_300_K_per_cm3": 6.8e+19, "valence_top_at": "near k = (0.5, 0.17, −0.5)", "distance_to_the_next_valence_band_eV": 0.16}, "structure": {"cell": {"a": 5.571, "b": 6.697, "c": 7.191, "beta": 105.68}, "sites": [["Ac", "2e", 0.1799, 0.25, 0.2984], ["Sb", "2e", 0.4239, 0.25, 0.88], ["S", "2e", 0.8562, 0.25, 0.8767], ["S", "4f", 0.2995, 0.5216, 0.6555]], "relaxed_in": "r²SCAN+rVV10", "starting_structure": "a calculated one from the Alexandria database"}, "ground_state": {"method": "r²SCAN+rVV10", "program": "dft", "energy_above_hull_meV_per_atom": 0, "magnetic_order": "none"}, "run_times": {"this_property": ["r²SCAN+rVV10 single point with band energies, 6 runs (10 atoms, 36 k-points): from 10 s (bands at 65 k-points) to 34 s (bands at 269 k-points) on 16 vCPUs (Intel Xeon), summing to 2.5 min.", "BoltzTraP2, band interpolation and Boltzmann transport (10 atoms, 6 bands, 729 irreducible k-points): 26 s on 4 vCPUs (Intel Xeon).", "Together these used 42 vCPU-minutes."]}}